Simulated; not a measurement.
{"subject": "A step of wet etching: the Ge–Ge bond of Ge(OH)F₂–GeH₃, attacked in water by F⁻, with 3 further water molecules", "context": "The cluster is a free molecule that stands for one site of germanium, with no lattice to hold it. The etchant is met in ammonium fluoride and buffered HF. Clusters and etchants are crossed systematically, so this needn't be a workable etch, and one step's rate isn't a film's etch rate.", "cluster_smiles": "[OH][Ge:1]([F])([F])[GeH3:2]", "etchant_smiles": "[F-:3]", "numbered_atoms": "1 is the centre, 2 leaves it, and 3 or an atom like it attacks. Protons on N, O, S and halogens are free to move, so the names are of the starting forms.", "total_charge": -1, "method": {"search": "A learned potential (OrbMol-v2), with a correction for the solvent that we fitted to DFT, searched at random for the complexes, intermediates and saddles, with protons passing directly or by way of the other molecules. It kept only paths on which the named etchant breaks the named bond, though a water may bind the centre too, and which leave the cluster's other bonds whole. So an attack by another of the molecules, on another bond or on a capping group may be faster. Most of that search ran on a quicker network that we taught to copy the potential, which then refined the lowest. All structures are closed shells, so no path by way of radicals, or of the solid's own electrons and holes, was searched.", "structures_and_vibrations": "B3LYP-D4 in PySCF, in a C-PCM continuum of water with SMD's radii (but at least 2 Å for metals), then converged the lowest candidates, followed each saddle downhill to both its ends by relaxations in short steps, and gave the vibrations, by differences of its forces. Its basis is def2-SVP on H to F, and def2-TZVP on heavier atoms without the main groups' f functions, with diffuse functions on N, chalcogens and halogens. Every structure, vibration and energy here is from DFT or beyond. ", "energies": "Final energies are single points by PySCF, in the def2-TZVPD basis with density fitting, in SMD's continuum of water at 25 °C, with SMD18's radii for Br and I and at least 2 Å for each metal. Elements past Kr have def2's scalar-relativistic core potentials, and there is no other relativity, no spin–orbit coupling and no counterpoise correction. The second continuum is C-PCM, with 1.2 times the van der Waals radii (1.32 Å for H, and at least 2.4 Å for metals) and no surface tensions. The values in a vacuum are on the same structures. There most ions with two or more negative charges don't bind their last electrons, which only the basis holds in. CCSD(T) is a composite estimate of its basis limit in a vacuum, with ωB97M-V's solvation energy added: Hartree–Fock in quadruple zeta, MP2's correlation extrapolated from triple and quadruple zeta (both by PySCF), and Psi4's DLPNO-CCSD(T) less its local MP2 in triple zeta, with its normal cut-offs, but for a tight one on pairs and looser ones on triples. The bases are jun-cc-pV(n+d)Z for H, B to F and Al to Cl, cc-pwCVnZ for the d block, and aug-cc-pwCVnZ less its highest diffuse shell for the heavier p block, with core potentials from Cu on. The d block's outer cores and the heavier p block's d shells are correlated, and other cores are frozen. On 14 small reactions of ours, the local approximation was 0.014 eV (0.6% of their mean size) from canonical CCSD(T) on average, and at most 0.04 eV (3%), and bound every complex a little too weakly.", "charges_and_bond_orders": "Charges, Wiberg's bond orders (both in intrinsic atomic orbitals) and frontier levels are ωB97M-V's in SMD. Atoms are numbered by their lines in that point's own structure, and angles are in degrees.", "free_energies": "A free energy adds to each method's energy the zero-point and thermal terms of a rigid rotor and harmonic oscillator, with Grimme's free-rotor entropy for soft modes, at 1 mol/L. Each state is the lowest arrangement that was found for it, with no symmetry number or entropy of conformers, so values are for one bond. Changes of conformer and of hydrogen bonds, the moves of protons away from an intermediate's centre or within the reactants' and products' complexes, and a metal's uptake of water are all taken to be fast.", "barriers_and_rates": "The barrier is the largest rise in free energy along the path, from the separate reactants, their complex, or any intermediate that is reached before that rise's top. B3LYP-D4, with estimated thermal terms, judges which minima off the path are so reached. But where such a minimum seemed deep enough to raise the barrier, and its way in lay within about 30 kJ/mol of that top, ωB97M-V at 25 °C settles it for all methods. Every method's barrier is along the path that is lowest by ωB97M-V, which needn't be its own lowest. Rates are Eyring's, with no tunnelling or recrossing. The continuum is that of pure water at 25 °C at every temperature, which is a rough stand-in for a hot or concentrated bath, and its own entropy is counted in the energy. Bringing molecules together costs a gas's entropy here, so a barrier from the separate reactants probably grows too fast with temperature, by roughly 15 kJ/mol in 100 K, and these rates give no reliable activation energy."}, "known_errors": "These calculations missed their check against measurements, in every method. On 31 measured rates of molecules in water, ωB97M-V's barriers are 13 kJ/mol (17%) off on average, which is over a hundredfold in rate. It orders 49 of 53 clearly different pairs of molecules' rates rightly, but its differences are about as far off as the measured ones are large. Against 19 etch rates of Si, Ge and their compounds, each taken as one site's barrier, it's 27 kJ/mol (30%) off, and orders only 16 of 21 clear pairs rightly, so it doesn't predict selectivities. Its 22 activation energies are 30 kJ/mol (51%) too low on average. No molecule tested an oxidation, fluoride's attack on Si, or any bond of Si or Ge but Si–O, and nothing tested HfO₂, ZrO₂, a low-k film or any III–V compound but AlN. For bonds of Ge, ωB97M-V rightly makes SiGe slower than Si in TMAH, but with a barrier 40 kJ/mol (46%) too high. That of Ge in H₂O₂ is 57 (83%) too high, which wrongly makes it slower than Si there, though it really etches far faster. In our own tests, three new searches in place of the one, with an earlier and less thorough way of following them up, moved 102 barriers by 4 kJ/mol (6%) on average, 13 of them by over 10, and by at most 26. Converging and vibrating the structures again in a triple-zeta basis on every atom moved 21 smaller cases' barriers by 1.2 kJ/mol (1.4%) on average, and by at most 4. The forces leave out the grid's response. Adding it, on a finer grid, moved 34 structures' free energies by 0.3 kJ/mol on average (0.4% of a typical barrier), and by at most 3.", "separate_reactants": {"about": "The zero of every level is the cluster alone at 1 mol/L, and the etchant together with its waters at 1 mol/L, each in the continuum.", "cluster": {"centre": "Ge2", "centre's_charge": 1.45, "centre's_neighbours": [{"atoms": "Ge2–Ge5", "group": "GeH₃, which leaves", "length_ang": 2.448, "bond_order": 0.9, "charge": 0.33}, {"atoms": "Ge2–O1", "group": "OH", "length_ang": 1.783, "bond_order": 0.8, "charge": -0.87, "hydrogen_bonds_accepted": 0, "angle_from_the_leaving_atom": 124}, {"atoms": "Ge2–F3", "group": "F", "length_ang": 1.78, "bond_order": 0.62, "charge": -0.59, "hydrogen_bonds_accepted": 0, "angle_from_the_leaving_atom": 114}, {"atoms": "Ge2–F4", "group": "F", "length_ang": 1.786, "bond_order": 0.61, "charge": -0.59, "hydrogen_bonds_accepted": 0, "angle_from_the_leaving_atom": 114}], "highest_filled_eV": -10.758, "lowest_empty_eV": 0.664}, "etchant_with_its_waters": {"molecules": "F⁻ + 3 H₂O", "highest_filled_eV": -11.043, "imaginary_modes_counted_as_real_per_cm": ["44i"]}}, "mechanism": "associative: the centre takes a new group, and the bond breaks afterwards", "lowest_path_found": [{"point": "the reactants' complex", "molecules": "Ge₂H₄OF₂ + F⁻ + 3 H₂O", "free_energy_at_25_C_kJ_per_mol": {"ωB97M-V": 29.4, "PBE0-D3(BJ)": 27.6, "r²SCAN-D4": 21.3, "LC-ωPBE-D3(BJ)": 34.4, "ωB97M-V in C-PCM": 20.2}, "energy_without_thermal_terms_by_ωB97M-V_kJ_per_mol": -45.9, "centre": "Ge2", "centre's_charge": 1.43, "centre's_neighbours": [{"atoms": "Ge2–Ge5", "group": "GeH₃, which leaves", "length_ang": 2.448, "bond_order": 0.9, "charge": 0.31}, {"atoms": "Ge2–O1", "group": "OH", "length_ang": 1.757, "bond_order": 0.87, "charge": -0.9, "hydrogen_bonds_accepted": 0, "angle_from_the_leaving_atom": 127}, {"atoms": "Ge2–F3", "group": "F", "length_ang": 1.806, "bond_order": 0.57, "charge": -0.58, "hydrogen_bonds_accepted": 1, "angle_from_the_leaving_atom": 111}, {"atoms": "Ge2–F4", "group": "F", "length_ang": 1.786, "bond_order": 0.61, "charge": -0.59, "hydrogen_bonds_accepted": 0, "angle_from_the_leaving_atom": 112}]}, {"point": "saddle 1", "what": "Between the two ends of its descents, Ge2–F6 forms and Ge2–O8 forms.", "unstable_mode_per_cm": "162i", "that_mode_mostly_changes": ["Ge2–F6"], "free_energy_at_25_C_kJ_per_mol": {"ωB97M-V": 87.6, "PBE0-D3(BJ)": 95.7, "r²SCAN-D4": 81.6, "LC-ωPBE-D3(BJ)": 94.6, "ωB97M-V in C-PCM": 79.7}, "energy_without_thermal_terms_by_ωB97M-V_kJ_per_mol": 17.1, "centre": "Ge2", "centre's_charge": 1.42, "centre's_neighbours": [{"atoms": "Ge2–Ge5", "group": "GeH₃, which leaves", "length_ang": 2.437, "bond_order": 0.91, "charge": 0.24}, {"atoms": "Ge2–O1", "group": "OH", "length_ang": 1.813, "bond_order": 0.75, "charge": -0.91, "hydrogen_bonds_accepted": 0, "angle_from_the_leaving_atom": 109}, {"atoms": "Ge2–F3", "group": "F", "length_ang": 1.815, "bond_order": 0.56, "charge": -0.61, "hydrogen_bonds_accepted": 0, "angle_from_the_leaving_atom": 105}, {"atoms": "Ge2–F4", "group": "F", "length_ang": 1.839, "bond_order": 0.53, "charge": -0.63, "hydrogen_bonds_accepted": 0, "angle_from_the_leaving_atom": 102}, {"atoms": "Ge2–F6", "group": "F", "length_ang": 2.536, "bond_order": 0.14, "charge": -0.73, "hydrogen_bonds_accepted": 2, "angle_from_the_leaving_atom": 174}, {"atoms": "Ge2–O8", "group": "OH₂", "length_ang": 2.207, "bond_order": 0.28, "charge": -0.71, "hydrogen_bonds_accepted": 0, "angle_from_the_leaving_atom": 93}]}, {"point": "intermediate 1", "what": "an adduct", "molecules": "Ge₂H₆O₂F₃⁻ + 2 H₂O", "free_energy_at_25_C_kJ_per_mol": {"ωB97M-V": 35.1, "PBE0-D3(BJ)": 42.0, "r²SCAN-D4": 25.5, "LC-ωPBE-D3(BJ)": 44.2, "ωB97M-V in C-PCM": 13.3}, "energy_without_thermal_terms_by_ωB97M-V_kJ_per_mol": -45.3, "centre": "Ge2", "centre's_charge": 1.46, "centre's_neighbours": [{"atoms": "Ge2–Ge5", "group": "GeH₃, which leaves", "length_ang": 2.458, "bond_order": 0.87, "charge": 0.18}, {"atoms": "Ge2–O1", "group": "OH₂", "length_ang": 2.231, "bond_order": 0.27, "charge": -0.72, "hydrogen_bonds_accepted": 0, "angle_from_the_leaving_atom": 92}, {"atoms": "Ge2–F3", "group": "F", "length_ang": 1.845, "bond_order": 0.51, "charge": -0.64, "hydrogen_bonds_accepted": 0, "angle_from_the_leaving_atom": 172}, {"atoms": "Ge2–F4", "group": "F", "length_ang": 1.857, "bond_order": 0.5, "charge": -0.65, "hydrogen_bonds_accepted": 0, "angle_from_the_leaving_atom": 97}, {"atoms": "Ge2–F6", "group": "F", "length_ang": 1.896, "bond_order": 0.46, "charge": -0.66, "hydrogen_bonds_accepted": 0, "angle_from_the_leaving_atom": 91}, {"atoms": "Ge2–O9", "group": "OH", "length_ang": 1.893, "bond_order": 0.59, "charge": -0.88, "hydrogen_bonds_accepted": 1, "angle_from_the_leaving_atom": 96}]}, {"point": "saddle 2", "what": "Between the two ends of its descents, Ge2–Ge5 breaks.", "unstable_mode_per_cm": "93i", "that_mode_mostly_changes": ["Ge2–Ge5"], "free_energy_at_25_C_kJ_per_mol": {"ωB97M-V": 139.5, "PBE0-D3(BJ)": 142.6, "r²SCAN-D4": 125.0, "LC-ωPBE-D3(BJ)": 161.1, "ωB97M-V in C-PCM": 121.5}, "energy_without_thermal_terms_by_ωB97M-V_kJ_per_mol": 65.8, "centre": "Ge2", "centre's_charge": 1.84, "centre's_neighbours": [{"atoms": "Ge2–Ge5", "group": "GeH₃, which leaves", "length_ang": 3.572, "bond_order": 0.09, "charge": -0.35}, {"atoms": "Ge2–O1", "group": "OH", "length_ang": 1.792, "bond_order": 0.76, "charge": -0.88, "hydrogen_bonds_accepted": 0, "angle_from_the_leaving_atom": 70}, {"atoms": "Ge2–F3", "group": "F", "length_ang": 1.822, "bond_order": 0.53, "charge": -0.63, "hydrogen_bonds_accepted": 0, "angle_from_the_leaving_atom": 87}, {"atoms": "Ge2–F4", "group": "F", "length_ang": 1.822, "bond_order": 0.53, "charge": -0.63, "hydrogen_bonds_accepted": 0, "angle_from_the_leaving_atom": 89}, {"atoms": "Ge2–F6", "group": "F", "length_ang": 1.773, "bond_order": 0.61, "charge": -0.59, "hydrogen_bonds_accepted": 0, "angle_from_the_leaving_atom": 178}, {"atoms": "Ge2–O8", "group": "OH₂", "length_ang": 1.89, "bond_order": 0.54, "charge": -0.68, "hydrogen_bonds_accepted": 0, "angle_from_the_leaving_atom": 75}]}, {"point": "intermediate 2", "what": "an intermediate with the bond broken and a new group on the centre", "molecules": "GeH₃O₂F₃ + GeH₃⁻ + 2 H₂O", "free_energy_at_25_C_kJ_per_mol": {"ωB97M-V": 121.2, "PBE0-D3(BJ)": 122.2, "r²SCAN-D4": 104.5, "LC-ωPBE-D3(BJ)": 139.5, "ωB97M-V in C-PCM": 98.6}, "energy_without_thermal_terms_by_ωB97M-V_kJ_per_mol": 49.1, "centre": "Ge2", "centre's_charge": 1.88, "centre's_neighbours": [{"atoms": "Ge2–Ge5", "group": "GeH₃, which leaves", "length_ang": 4.405, "bond_order": 0, "charge": -0.33}, {"atoms": "Ge2–O1", "group": "OH₂", "length_ang": 1.956, "bond_order": 0.46, "charge": -0.7, "hydrogen_bonds_accepted": 0, "angle_from_the_leaving_atom": 42}, {"atoms": "Ge2–F3", "group": "F", "length_ang": 1.775, "bond_order": 0.6, "charge": -0.59, "hydrogen_bonds_accepted": 0, "angle_from_the_leaving_atom": 68}, {"atoms": "Ge2–F4", "group": "F", "length_ang": 1.777, "bond_order": 0.6, "charge": -0.59, "hydrogen_bonds_accepted": 0, "angle_from_the_leaving_atom": 127}, {"atoms": "Ge2–F6", "group": "F", "length_ang": 1.808, "bond_order": 0.56, "charge": -0.62, "hydrogen_bonds_accepted": 0, "angle_from_the_leaving_atom": 142}, {"atoms": "Ge2–O8", "group": "OH", "length_ang": 1.763, "bond_order": 0.81, "charge": -0.88, "hydrogen_bonds_accepted": 0, "angle_from_the_leaving_atom": 75}]}, {"point": "saddle 3", "what": "Between the two ends of its descents, H10 moves from O1 to O7 and H19 moves from O7 to Ge5.", "unstable_mode_per_cm": "610i", "that_mode_mostly_changes": ["O7–H10", "O1–H10"], "free_energy_at_25_C_kJ_per_mol": {"ωB97M-V": 123.5, "PBE0-D3(BJ)": 120.9, "r²SCAN-D4": 101.4, "LC-ωPBE-D3(BJ)": 137.6, "ωB97M-V in C-PCM": 103.4}, "energy_without_thermal_terms_by_ωB97M-V_kJ_per_mol": 62.0, "centre": "Ge2", "centre's_charge": 1.88, "centre's_neighbours": [{"atoms": "Ge2–Ge5", "group": "GeH₃, which leaves", "length_ang": 4.884, "bond_order": 0, "charge": -0.35}, {"atoms": "Ge2–O1", "group": "OH₂", "length_ang": 1.828, "bond_order": 0.62, "charge": -0.75, "hydrogen_bonds_accepted": 0, "angle_from_the_leaving_atom": 55}, {"atoms": "Ge2–F3", "group": "F", "length_ang": 1.778, "bond_order": 0.6, "charge": -0.59, "hydrogen_bonds_accepted": 0, "angle_from_the_leaving_atom": 171}, {"atoms": "Ge2–F4", "group": "F", "length_ang": 1.831, "bond_order": 0.52, "charge": -0.63, "hydrogen_bonds_accepted": 0, "angle_from_the_leaving_atom": 90}, {"atoms": "Ge2–F6", "group": "F", "length_ang": 1.819, "bond_order": 0.53, "charge": -0.63, "hydrogen_bonds_accepted": 0, "angle_from_the_leaving_atom": 91}, {"atoms": "Ge2–O9", "group": "OH", "length_ang": 1.784, "bond_order": 0.76, "charge": -0.88, "hydrogen_bonds_accepted": 0, "angle_from_the_leaving_atom": 69}], "other_changing_bonds": [{"atoms": "O1–H10", "length_ang": 1.198, "bond_order": 0.42}, {"atoms": "Ge5–H19", "length_ang": 2.224, "bond_order": 0.21}, {"atoms": "O7–H10", "length_ang": 1.221, "bond_order": 0.41}, {"atoms": "O7–H19", "length_ang": 1.031, "bond_order": 0.66}]}, {"point": "the products' complex", "molecules": "GeH₂O₂F₃⁻ + GeH₄ + 2 H₂O", "free_energy_at_25_C_kJ_per_mol": {"ωB97M-V": -7.8, "PBE0-D3(BJ)": 7.7, "r²SCAN-D4": -12.9, "LC-ωPBE-D3(BJ)": -3.0, "ωB97M-V in C-PCM": -25.9}, "energy_without_thermal_terms_by_ωB97M-V_kJ_per_mol": -75.5, "centre": "Ge2", "centre's_charge": 1.85, "centre's_neighbours": [{"atoms": "Ge2–Ge5", "group": "GeH₄, which leaves", "length_ang": 4.341, "bond_order": 0, "charge": 0.39}, {"atoms": "Ge2–O1", "group": "OH", "length_ang": 1.797, "bond_order": 0.72, "charge": -0.85, "hydrogen_bonds_accepted": 1}, {"atoms": "Ge2–F3", "group": "F", "length_ang": 1.847, "bond_order": 0.5, "charge": -0.64, "hydrogen_bonds_accepted": 0}, {"atoms": "Ge2–F4", "group": "F", "length_ang": 1.824, "bond_order": 0.52, "charge": -0.64, "hydrogen_bonds_accepted": 0}, {"atoms": "Ge2–F6", "group": "F", "length_ang": 1.784, "bond_order": 0.59, "charge": -0.59, "hydrogen_bonds_accepted": 0}, {"atoms": "Ge2–O8", "group": "OH", "length_ang": 1.799, "bond_order": 0.71, "charge": -0.84, "hydrogen_bonds_accepted": 1}]}], "barrier": {"at_25_C_kJ_per_mol": {"ωB97M-V": 139.5, "PBE0-D3(BJ)": 142.6, "r²SCAN-D4": 127.7, "LC-ωPBE-D3(BJ)": 161.1, "ωB97M-V in C-PCM": 135.0}, "range_over_the_methods_kJ_per_mol": 33.4, "that_range_as_percent_of_ωB97M-V's_barrier": 24, "by_ωB97M-V_it_runs": "from the separate reactants to saddle 2", "its_parts_by_ωB97M-V_kJ_per_mol": {"energy_in_a_vacuum": -25.3, "the_continuum": 91.1, "zero_point_energy": 8.3, "thermal_enthalpy": -6.8, "minus_T_times_entropy": 72.2}, "the_same_rise_by_the_structures'_B3LYP-D4_kJ_per_mol": 175.7}, "rates": [{"celsius": 25, "barrier_by_ωB97M-V_kJ_per_mol": 139.5, "log10_of_the_rate_per_second_with_1_mol_per_L_of_etchant": {"ωB97M-V": -11.7, "PBE0-D3(BJ)": -12.2, "r²SCAN-D4": -9.6, "LC-ωPBE-D3(BJ)": -15.4, "ωB97M-V in C-PCM": -10.9}, "log10_of_the_dilute_rate_constant_from_the_separate_reactants_by_ωB97M-V_L_per_mol_s": -11.7}, {"celsius": 80, "barrier_by_ωB97M-V_kJ_per_mol": 152.0, "log10_of_the_rate_per_second_with_1_mol_per_L_of_etchant": {"ωB97M-V": -9.6, "PBE0-D3(BJ)": -10.1, "r²SCAN-D4": -7.5, "LC-ωPBE-D3(BJ)": -12.8, "ωB97M-V in C-PCM": -7.3}}], "another_path": {"mechanism": "associative: the centre takes a new group, and the bond breaks afterwards", "points": ["the reactants' complex", {"point": "saddle 4", "what": "Between the two ends of its descents, Ge2–F6 forms.", "unstable_mode_per_cm": "23i", "that_mode_mostly_changes": ["Ge2–F6"], "free_energy_at_25_C_kJ_per_mol": {"ωB97M-V": 29.3, "PBE0-D3(BJ)": 29.2, "r²SCAN-D4": 23.1, "LC-ωPBE-D3(BJ)": 33.0, "ωB97M-V in C-PCM": 23.1}, "energy_without_thermal_terms_by_ωB97M-V_kJ_per_mol": -41.5, "note": "By ωB97M-V, with the thermal terms, it lies under a neighbouring minimum, and so is no barrier from that side.", "centre": "Ge2", "centre's_charge": 1.43, "centre's_neighbours": [{"atoms": "Ge2–Ge5", "group": "GeH₃, which leaves", "length_ang": 2.446, "bond_order": 0.9, "charge": 0.32}, {"atoms": "Ge2–O1", "group": "OH", "length_ang": 1.768, "bond_order": 0.84, "charge": -0.89, "hydrogen_bonds_accepted": 0, "angle_from_the_leaving_atom": 126}, {"atoms": "Ge2–F3", "group": "F", "length_ang": 1.789, "bond_order": 0.61, "charge": -0.59, "hydrogen_bonds_accepted": 0, "angle_from_the_leaving_atom": 112}, {"atoms": "Ge2–F4", "group": "F", "length_ang": 1.798, "bond_order": 0.59, "charge": -0.58, "hydrogen_bonds_accepted": 1, "angle_from_the_leaving_atom": 114}, {"atoms": "Ge2–F6", "group": "F", "length_ang": 3.276, "bond_order": 0, "charge": -0.67, "hydrogen_bonds_accepted": 3, "angle_from_the_leaving_atom": 64}]}, {"point": "intermediate 3", "what": "an adduct", "molecules": "Ge₂H₄OF₃⁻ + 3 H₂O", "free_energy_at_25_C_kJ_per_mol": {"ωB97M-V": 3.5, "PBE0-D3(BJ)": 8.9, "r²SCAN-D4": -2.7, "LC-ωPBE-D3(BJ)": 12.2, "ωB97M-V in C-PCM": -13.5}, "energy_without_thermal_terms_by_ωB97M-V_kJ_per_mol": -73.3, "centre": "Ge2", "centre's_charge": 1.44, "centre's_neighbours": [{"atoms": "Ge2–Ge5", "group": "GeH₃, which leaves", "length_ang": 2.435, "bond_order": 0.91, "charge": 0.27}, {"atoms": "Ge2–O1", "group": "OH", "length_ang": 1.815, "bond_order": 0.72, "charge": -0.84, "hydrogen_bonds_accepted": 1, "angle_from_the_leaving_atom": 128}, {"atoms": "Ge2–F3", "group": "F", "length_ang": 1.888, "bond_order": 0.47, "charge": -0.67, "hydrogen_bonds_accepted": 0, "angle_from_the_leaving_atom": 97}, {"atoms": "Ge2–F4", "group": "F", "length_ang": 1.815, "bond_order": 0.56, "charge": -0.58, "hydrogen_bonds_accepted": 1, "angle_from_the_leaving_atom": 121}, {"atoms": "Ge2–F6", "group": "F", "length_ang": 1.922, "bond_order": 0.42, "charge": -0.63, "hydrogen_bonds_accepted": 1, "angle_from_the_leaving_atom": 91}], "imaginary_modes_counted_as_real_per_cm": ["26i"]}, {"point": "saddle 5", "what": "Between the two ends of its descents, Ge2–O8 forms, Ge2–Ge5 breaks and H16 moves from O8 to Ge5.", "unstable_mode_per_cm": "90i", "that_mode_mostly_changes": ["Ge2–Ge5", "Ge5–H16"], "free_energy_at_25_C_kJ_per_mol": {"ωB97M-V": 140.7, "PBE0-D3(BJ)": 142.5, "r²SCAN-D4": 121.9, "LC-ωPBE-D3(BJ)": 159.1, "ωB97M-V in C-PCM": 115.0}, "energy_without_thermal_terms_by_ωB97M-V_kJ_per_mol": 69.3, "centre": "Ge2", "centre's_charge": 1.84, "centre's_neighbours": [{"atoms": "Ge2–Ge5", "group": "GeH₃, which leaves", "length_ang": 3.56, "bond_order": 0.1, "charge": -0.34}, {"atoms": "Ge2–O1", "group": "OH", "length_ang": 1.786, "bond_order": 0.74, "charge": -0.84, "hydrogen_bonds_accepted": 1, "angle_from_the_leaving_atom": 170}, {"atoms": "Ge2–F3", "group": "F", "length_ang": 1.808, "bond_order": 0.55, "charge": -0.61, "hydrogen_bonds_accepted": 0, "angle_from_the_leaving_atom": 83}, {"atoms": "Ge2–F4", "group": "F", "length_ang": 1.788, "bond_order": 0.6, "charge": -0.58, "hydrogen_bonds_accepted": 0, "angle_from_the_leaving_atom": 79}, {"atoms": "Ge2–F6", "group": "F", "length_ang": 1.807, "bond_order": 0.55, "charge": -0.61, "hydrogen_bonds_accepted": 0, "angle_from_the_leaving_atom": 84}, {"atoms": "Ge2–O8", "group": "OH₂", "length_ang": 1.914, "bond_order": 0.51, "charge": -0.69, "hydrogen_bonds_accepted": 0, "angle_from_the_leaving_atom": 64}], "other_changing_bonds": [{"atoms": "Ge5–H16", "length_ang": 2.24, "bond_order": 0.19}, {"atoms": "O8–H16", "length_ang": 1.029, "bond_order": 0.65}], "other_imaginary_modes_counted_as_real_per_cm": ["17i"]}, "the products' complex"], "barrier_at_25_C_kJ_per_mol": {"ωB97M-V": 140.7, "PBE0-D3(BJ)": 142.5, "r²SCAN-D4": 124.6, "LC-ωPBE-D3(BJ)": 159.1, "ωB97M-V in C-PCM": 128.5}}, "net_reaction": {"about": "That bond's reaction with the neutral reagent, between separate molecules in the continuum with no explicit water, each at 1 mol/L but for water, which is pure. Against eight measured equilibria, ωB97M-V's net reactions are 28 kJ/mol (109%) too favourable for the four in which HF replaces a borate's OH, and 6 (47%) off on average for the rest. Against the NBS tables (Wagman et al., J. Phys. Chem. Ref. Data 11, Suppl. 2, 1982), ωB97M-V in SMD hydrates a lone HF 14 kJ/mol (43%) too weakly, and a water 4 kJ/mol (16%) too strongly, which by itself makes the side with HF too high.", "smiles": "F + [OH][Ge]([F])([F])[GeH3] >> [GeH4] + [OH][Ge]([F])([F])[F]", "free_energy_at_25_C_kJ_per_mol": {"ωB97M-V": 10.1, "PBE0-D3(BJ)": 18.7, "r²SCAN-D4": 3.8, "LC-ωPBE-D3(BJ)": 9.7, "CCSD(T)": 13.0, "ωB97M-V in C-PCM": 2.4}, "energy_without_thermal_terms_by_ωB97M-V_kJ_per_mol": 17.6}, "other_saddles_or_held_points": {"about": "These are the structures' own B3LYP-D4 energies, with no thermal terms, above the reactants' complex. None is on the paths above.", "list": [{"between": ["an adduct", "a side reaction's product"], "is_a_saddle": true, "energy_kJ_per_mol": 94.6, "changing_bonds_ang": ["Ge–F 2.07", "F–H 1.49", "O–H 1.24", "O–H 1.19", "O–H 1.02"]}, {"between": ["the reactants' complex", "an adduct"], "is_a_saddle": true, "energy_kJ_per_mol": 120.9, "changing_bonds_ang": ["Ge–F 2.37", "F–H 1.14", "O–H 1.21"]}, {"between": ["the products' complex", "an intermediate with the bond broken and a new group on the centre"], "is_a_saddle": true, "energy_kJ_per_mol": 140.3, "changing_bonds_ang": ["Ge–H 2.23", "O–H 1.18", "O–H 1.03", "O–H 1.24"]}, {"between": ["intermediate 3", "an intermediate with the bond broken and a new group on the centre"], "is_a_saddle": true, "energy_kJ_per_mol": 150.4, "changing_bonds_ang": ["Ge–Ge 3.48", "O–H 1.04", "O–H 1.48"]}, {"between": ["intermediate 1", "an intermediate with the bond broken and a new group on the centre"], "is_a_saddle": true, "energy_kJ_per_mol": 150.8, "changing_bonds_ang": ["O–H 1.49", "Ge–Ge 3.42", "O–H 1.04"]}]}, "starts_in_the_search": 7484, "doubts": ["Some of these results are doubtful; see the notes after them."], "series": ["Ge–GeH₃, with OH or F on the centre, in which what changes is the number of F groups on the centre", "Ge(OH)F₂–GeH₃ with each etchant"], "structures_ang": {"the separate cluster": ["O 1.326 1.806 -0.366", "Ge -0.164 0.902 0.010", "F -1.287 1.692 -1.122", "F -0.738 1.671 1.516", "Ge -0.301 -1.542 0.032", "H 2.131 1.296 -0.172", "H 0.726 -1.995 1.072", "H -1.746 -1.860 0.423", "H 0.052 -1.972 -1.394"], "the reactants' complex": ["O 1.034 0.765 -1.628", "Ge -0.699 0.997 -1.459", "F -0.882 2.022 0.017", "F -0.972 2.284 -2.666", "Ge -2.430 -0.731 -1.566", "F 2.033 -1.133 -0.324", "O -0.074 0.657 2.388", "O -0.216 -1.815 0.921", "O 2.598 0.199 1.834", "H 2.449 -0.307 0.985", "H -3.397 -0.244 -2.653", "H -1.723 -2.031 -1.953", "H -3.078 -0.775 -0.182", "H -0.388 1.227 1.664", "H 0.900 0.587 2.240", "H 0.619 -1.633 0.423", "H -0.311 -1.021 1.486", "H 1.419 -0.025 -1.109", "H 3.118 0.976 1.581"], "saddle 1": ["O 0.254 1.232 -1.155", "Ge -0.173 -0.395 -0.477", "F 0.560 -1.926 0.165", "F -0.469 -1.213 -2.097", "Ge -2.413 -0.303 0.480", "F 2.232 -0.318 -1.278", "O 2.878 -2.469 -2.482", "O 0.783 0.352 1.368", "O -0.489 2.572 2.164", "H -1.354 2.539 1.723", "H -2.858 1.168 0.585", "H -2.384 -0.929 1.885", "H -3.399 -1.077 -0.413", "H 2.601 -1.626 -2.006", "H 2.054 -2.957 -2.621", "H 0.336 1.185 1.691", "H 0.722 -0.290 2.093", "H 1.185 1.087 -1.435", "H -0.065 3.370 1.809"], "intermediate 1": ["O -1.823 0.274 -0.186", "Ge -0.285 1.115 1.194", "F -1.321 2.626 0.973", "F 0.755 2.032 2.428", "Ge 0.822 -1.068 1.424", "F -1.562 0.630 2.509", "O -0.818 -1.577 -1.833", "O 1.253 0.070 -2.388", "O 0.690 1.670 -0.331", "H -1.483 -0.461 -0.777", "H 1.980 -1.259 0.421", "H 1.409 -1.207 2.848", "H -0.174 -2.230 1.219", "H 0.366 2.529 -0.642", "H -2.521 -0.125 0.357", "H 1.083 0.679 -1.613", "H -0.001 -1.069 -2.081", "H 2.129 -0.311 -2.223", "H -0.499 -2.320 -1.297"], "saddle 2": ["O 0.847 1.735 2.169", "Ge -0.638 1.426 1.214", "F -1.201 0.056 2.275", "F -0.197 2.603 -0.105", "Ge 1.999 -0.724 0.125", "F -1.920 2.492 1.815", "O -1.395 -2.160 0.017", "O -1.375 0.400 -0.192", "O -0.291 0.497 -2.518", "H 0.601 0.152 -2.304", "H 1.322 -2.182 0.096", "H 3.491 -1.292 0.181", "H 1.993 -0.569 -1.475", "H -0.138 1.388 -2.871", "H -0.433 -2.332 0.086", "H -0.963 0.532 -1.123", "H -1.437 -0.612 -0.033", "H 1.506 1.097 1.802", "H -1.772 -2.506 0.842"], "intermediate 2": ["O 0.267 1.427 -0.148", "Ge 1.239 1.194 1.534", "F -0.086 2.128 2.258", "F 2.566 2.056 0.725", "Ge -2.662 0.100 -0.193", "F 2.139 1.281 3.099", "O 0.211 -1.952 -0.613", "O 1.223 -0.569 1.549", "O 1.308 0.058 -2.115", "H 0.365 -2.910 -0.605", "H -3.612 -0.148 1.061", "H -3.832 0.342 -1.246", "H -2.488 -1.460 -0.542", "H 2.278 0.040 -2.097", "H -0.712 1.074 -0.134", "H 1.023 -0.799 -1.721", "H 0.823 -0.995 0.752", "H 0.711 0.971 -0.939", "H -0.762 -1.837 -0.626"], "saddle 3": ["O -1.459 -0.438 0.146", "Ge -1.690 0.484 -1.416", "F -3.374 0.709 -1.944", "F -1.810 2.045 -0.466", "Ge 2.623 -0.466 0.669", "F -1.656 -1.107 -2.295", "O 0.033 -2.338 0.147", "O -0.488 0.827 2.224", "O -0.341 1.083 -2.416", "H -0.756 -1.407 0.113", "H 4.016 -0.712 1.405", "H 3.210 0.492 -0.463", "H 2.180 0.740 1.636", "H -0.103 1.986 -2.150", "H -1.149 0.124 0.929", "H 0.475 0.824 2.042", "H 0.073 -2.743 -0.737", "H -0.725 1.766 2.292", "H 0.940 -1.868 0.284"], "the products' complex": ["O -1.781 -1.146 -0.649", "Ge -0.157 -1.546 -1.308", "F 0.325 -2.382 0.266", "F -0.626 -0.767 -2.889", "Ge 0.815 0.244 2.526", "F 0.033 -3.105 -2.154", "O 0.600 2.224 -0.996", "O 1.280 -0.468 -1.230", "O -2.166 1.668 -0.773", "H -2.119 0.691 -0.714", "H 1.024 1.419 3.500", "H 2.081 0.076 1.667", "H 0.569 -1.044 3.331", "H -0.394 0.535 1.627", "H -1.224 1.935 -0.848", "H 1.795 -0.661 -0.429", "H 0.883 1.283 -1.081", "H -1.846 -1.448 0.272", "H 0.908 2.491 -0.117"], "saddle 4": ["O 2.033 -0.408 -1.634", "Ge 0.806 -1.530 -1.033", "F 1.537 -3.085 -1.532", "F -0.473 -1.494 -2.297", "Ge -0.074 -1.634 1.247", "F -0.541 1.231 0.104", "O -1.984 0.963 -2.045", "O -1.717 1.657 2.383", "O 1.884 1.886 -0.258", "H 2.051 0.451 -1.122", "H -1.574 -1.355 1.159", "H 0.711 -0.617 2.073", "H 0.215 -3.077 1.689", "H -1.649 0.115 -2.379", "H -1.451 1.099 -1.215", "H -1.267 1.478 1.512", "H -1.775 0.789 2.807", "H 2.349 1.839 0.591", "H 0.919 1.691 -0.048"], "intermediate 3": ["O -1.395 0.782 -0.378", "Ge -0.174 -0.314 -1.154", "F -1.558 -1.507 -1.629", "F 0.404 -1.572 0.019", "Ge 0.819 -0.132 -3.370", "F 1.178 0.828 -0.405", "O -1.022 -1.758 2.461", "O 1.637 1.284 2.189", "O -1.151 1.048 2.392", "H -2.285 0.439 -0.561", "H -0.051 -0.876 -4.393", "H 0.911 1.363 -3.716", "H 2.225 -0.747 -3.301", "H -0.527 -1.843 1.625", "H -1.133 -0.784 2.548", "H -0.181 1.189 2.467", "H 1.536 1.083 1.228", "H -1.294 1.017 1.418", "H 2.064 0.500 2.564"], "saddle 5": ["O 2.114 0.155 1.084", "Ge 1.176 0.105 -0.436", "F 1.872 -1.407 -1.141", "F 2.012 1.026 -1.721", "Ge -1.141 -0.201 -3.120", "F 0.225 1.593 -0.052", "O -1.717 -0.054 1.904", "O -0.399 -0.926 -0.086", "O 0.511 0.526 3.316", "H 1.149 0.428 2.571", "H -1.440 1.294 -3.564", "H -2.456 -0.847 -3.737", "H -0.172 -0.571 -4.323", "H 0.578 1.455 3.585", "H -0.965 0.181 2.513", "H -0.889 -0.831 -0.986", "H -2.197 -0.773 2.345", "H 2.729 -0.593 1.157", "H -0.992 -0.560 0.691"]}, "notes_on_the_results": {"doubts": ["For saddle 4: the surface is so flat that the vibrations don't confirm it as a saddle.", "The structures' own method gives a barrier 36 kJ/mol higher, so ωB97M-V's own saddle may lie elsewhere."]}, "run_times": ["search by a learned potential (OrbMol-v2) plus a model of solvation, 2 runs (10 to 19 atoms): 170 to 1,126 s each on 16 vCPUs (AMD EPYC, Intel Xeon).", "convergence of saddles, with the descents to their ends, by B3LYP-D4 in C-PCM water, in PySCF, 12 runs (19 atoms): 63 to 923 s each on 8 vCPUs (AMD EPYC, Intel Xeon).", "relaxation of the lowest candidates by B3LYP-D4 in C-PCM water, in PySCF, 5 runs (19 atoms): 274 to 336 s each on 8 vCPUs (AMD EPYC, Intel Xeon).", "vibrations by B3LYP-D4 in C-PCM water, in PySCF, 10 runs (19 atoms): 396 to 617 s each on 16 vCPUs (AMD EPYC, Intel Xeon).", "def2-TZVPD single points in PySCF, in four functionals in SMD water, and in ωB97M-V also in C-PCM and a vacuum, 18 runs (2 to 19 atoms): 11 to 628 s each on 4 vCPUs (AMD EPYC, Intel Xeon).", "search by a learned potential (OrbMol-v2) plus a model of solvation, 4 runs (2 to 9 atoms): 11 to 168 s each on 4 vCPUs (AMD EPYC).", "relaxation of the lowest candidates by B3LYP-D4 in C-PCM water, in PySCF, 5 runs (2 to 10 atoms): 12 to 259 s each on 4 vCPUs (AMD EPYC, Intel Xeon).", "vibrations by B3LYP-D4 in C-PCM water, in PySCF, 5 runs (2 to 10 atoms): 7 to 174 s each on 4 vCPUs (AMD EPYC, Intel Xeon)."]}